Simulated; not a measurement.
{"title": "On amorphous AlOF, B(CH₃)₃ hands one CH₃ to one Al atom, and leaves with one of the surface's halogen atoms", "sort": "barrier of a ligand exchange", "process": "A model of a step in thermal atomic layer etching. Materials and reagents are varied systematically, so this pair needn't be a known or workable etch.", "equation": "F* + B(CH₃)₃ → CH₃* + BF(CH₃)₂", "notation": "A star marks what is bound to the surface. Each gas is the one written molecule, though some would condense or form dimers, as those of Al and Ga do strongly.", "surface": "amorphous AlOF. The reacting atom is one of the top Al atoms, chosen for its bonds to F. It starts with 4 F and 2 O as neighbours, of which 1 F is terminal. Only paths that hand the ligand to that atom were searched. A deeper search found a form 0.21 eV lower in r²SCAN+rVV10, from which no path was sought.", "series": [{"series": "On fluorides and fluorinated surfaces, B(CH₃)₃ hands one CH₃ to a metal atom, and leaves with one of the surface's halogen atoms", "what_changes": "the surface", "here": "amorphous AlOF"}, {"series": "On amorphous AlOF, a reagent hands one CH₃ to one Al atom, and leaves with one of the surface's halogen atoms", "what_changes": "the reagent", "here": "B(CH₃)₃"}, {"series": "On amorphous AlOF, M(CH₃)₃ hands one CH₃ to one Al atom, and leaves with one of the surface's halogen atoms", "what_changes": "the central atom M", "here": "B"}, {"series": "On amorphous AlOF, BL₃ hands one L to one Al atom, and leaves with one of the surface's halogen atoms", "what_changes": "the ligand L", "here": "CH₃"}], "method": {"slab": "The slab is the lowest of 16 melts that were quenched within about 25 ps by the learned potential PET-MAD with D3(BJ). Both its sides were relaxed in r²SCAN+rVV10 before its lowest atoms were held. For this record DFT relaxed all but the 50 held atoms of the slab's 108 (Al₃₆O₃₆F₃₆), in a periodic cell of 11.80 by 11.80 Å at 90° (1.39 nm²) that is 25 Å high.", "dft": "Plane-wave PAW DFT, with a cutoff of 570 eV (around which the plane waves fade out), the Γ point alone, Gaussian smearing of 0.02 eV and a dipole correction. Each gas is one molecule in a box, at the same cutoff. Structures were converged on r²SCAN+rVV10's own forces, to 0.03 eV/Å unless a doubt says otherwise, by our optimiser, in which a learned potential only chooses the next point. Each energy is then a single point with a search for lower electronic states, magnetic ones included. The values in HSE06-D3(BJ), rev-vdW-DF2, RPBE and ωB97M-V are such single points on r²SCAN+rVV10's structures, and not those methods' own minima or saddles. RPBE has no dispersion term, so can put a state that dispersion binds, as it does a large adsorbed molecule, far too high.", "search": "Paths were searched with the potential PET-MAD (PET-MAD-S 1.6, learned from r²SCAN without spin), with D3(BJ) added. From 45 choices of reacting atoms it relaxed 198 poses with the bonds half made, tried to climb from 32 of them to saddles, and drove the bonds from 20 other starts, and found 44 paths, repeats included. The choices were of these sorts: B goes to a terminal F of the same Al atom; B goes to a bridging F of the same Al atom; B goes to a terminal F that isn't bonded to that Al atom; B goes to a bridging F that isn't bonded to that Al atom. 4 of the lowest paths were then tried in DFT. The record gives one that runs downhill from the gas if there is one, and otherwise the lowest, preferring those without side reactions. Each saddle has a negative curvature in DFT, and was followed down on both sides. A lower path, or another reaction altogether, may exist. Any barrier between the gas and the path's start wasn't searched for in DFT. Where a path's products lie above its saddle, it was ranked mostly by their energy in the potential. The potential also searched for deeper bound states, from about 30 starts in which the ligand had already passed. By the potential, none was deep enough for its rise to the products to exceed the path's largest.", "zero_point_terms": "They are harmonic, from the vibrations of 16 atoms at and around the reacting bonds, with all the others held. None is given for a value whose free molecule isn't wholly among those atoms.", "warnings": "The optimiser's points go through the program's interface for dynamics, which can warn of a trajectory's energy whenever the search jumps to an unrelated structure. A real change of electronic state at a given structure shows against its single point, and is then listed as a doubt."}, "known_errors": ["This sort missed our check against the temperatures at which chlorosilanes begin to exchange Cl for F on fluoride powders, which tests only an order. Over 14 cases, the path's highest point over the free reagent in r²SCAN+rVV10 put 16 of 22 like pairs (73%) in the measured order, where the mark was 75% and chance gives 50%. No other reagent or sort of surface was tested. Si(CH₃)₄, which doesn't react, lay above SiCl₄ on 5 of the 5 fluorides that have both values, where the mark was 5 of 6. No single step's measured barrier was found.", "A search with twice the effort and another seed led DFT to a highest saddle or a product over 0.1 eV lower in 8 of 28 repeated cases (by up to 1.19 eV), and to another sort of outcome in 3. On bare oxides alone, it found a lower one in 4 of 7. A finer k-mesh changed 14 cases' energies by 0.003 eV on average (0.4% of their mean size), and by at most 0.01.", "Molecules and crystals passed our check of the changes between like cases, against measured or tabulated enthalpies, which include the vibrations that these energies lack. r²SCAN+rVV10's mean errors, with their shares of the enthalpies' mean size, were 0.17 eV (5%) for 19 sublimations of halides, 0.10 eV (9%) for 13 gaseous dimers and adducts, 0.31 eV (33%) for 9 gas reactions that each exchange two to four F for Cl (half of it from InF₃ alone) and 0.33 eV (35%) for 4 reactions that form gaseous acetylacetonates. In the first two groups its values mostly lie above the enthalpies. On r²SCAN+rVV10's structures the four shares were 4, 8, 50 and 52% in HSE06-D3(BJ); 11, 10, 39 and 46% in rev-vdW-DF2; 43, 42, 41 and 53% in RPBE; 4, 5, 35 and 24% in ωB97M-V.", "Energies are electronic ones, extrapolated to no smearing, with no zero-point, thermal or entropy terms and no spin–orbit coupling. They hold for this slab and coverage, and the slab's size wasn't varied for this case."], "doubts": ["An amorphous surface has many unlike sites, and this is one site of one small model.", "Some of these results are doubtful; see the notes after them."], "reacting_bonds": {"site_and_mechanism": "B goes to a terminal F that isn't bonded to that Al atom", "bonds_to_form": ["C114–Al1", "B109–F56"], "bonds_to_break": ["B109–C114"]}, "outcome": "One saddle was found on the path.", "values": [{"quantity": "barrier", "definition": "The energy of the saddle less that of the adsorbed complex. The path itself starts 0.14 eV above the latter, and no barrier between those two was calculated.", "eV": {"r²SCAN+rVV10": 1.49, "HSE06-D3(BJ)": 1.49, "rev-vdW-DF2": 1.45, "RPBE": 1.63, "ωB97M-V": 1.54}, "agreement": "The slab's 4 methods with dispersion span 0.09 eV, or 6% of r²SCAN+rVV10's value.", "zero_point_term_to_add_eV": {"r²SCAN+rVV10": -0.02}}, {"quantity": "saddle's energy from the gas", "definition": "The energy of the saddle less that of the reactants apart. It's negative where the saddle lies below the gas's level.", "eV": {"r²SCAN+rVV10": 0.99, "HSE06-D3(BJ)": 1.04, "rev-vdW-DF2": 1.15, "RPBE": 2.18, "ωB97M-V": 1.04}, "agreement": "The slab's 4 methods with dispersion agree on the sign, and span 0.16 eV, or 16% of r²SCAN+rVV10's value. RPBE, without dispersion, has the same sign as r²SCAN+rVV10."}, {"quantity": "reverse barrier", "definition": "The energy of the saddle less that of the path's end.", "eV": {"r²SCAN+rVV10": 0.13, "HSE06-D3(BJ)": 0.1, "rev-vdW-DF2": 0.15, "RPBE": 0.17, "ωB97M-V": 0.19}, "agreement": "The slab's 4 methods with dispersion span 0.09 eV, or 69% of r²SCAN+rVV10's value.", "zero_point_term_to_add_eV": {"r²SCAN+rVV10": 0.01}}, {"quantity": "largest rise", "definition": "Each method's own largest rise from one state to a later one, between the reactants and the products, among the states that it calculated. In r²SCAN+rVV10 it's from the adsorbed complex to the saddle.", "eV": {"r²SCAN+rVV10": 1.49, "HSE06-D3(BJ)": 1.49, "rev-vdW-DF2": 1.45, "RPBE": 2.18, "ωB97M-V": 1.54}, "agreement": "The slab's 4 methods with dispersion span 0.09 eV, or 6% of r²SCAN+rVV10's value.", "zero_point_term_to_add_eV": {"r²SCAN+rVV10": -0.02}}, {"quantity": "adsorption energy", "definition": "The energy of the adsorbed complex less that of the reactants apart. It's negative where the gas binds, before it reacts. Only places near the reacting sites were searched.", "eV": {"r²SCAN+rVV10": -0.5, "HSE06-D3(BJ)": -0.45, "rev-vdW-DF2": -0.3, "RPBE": 0.55, "ωB97M-V": -0.5}, "agreement": "The slab's 4 methods with dispersion agree on the sign, and span 0.20 eV, or 40% of r²SCAN+rVV10's value. RPBE, without dispersion, has the opposite sign to r²SCAN+rVV10."}, {"quantity": "reaction energy", "definition": "The energy of the products apart less that of the reactants apart. It's negative where the step releases energy. The surface after was relaxed from this path's end, and may not be in its lowest form.", "eV": {"r²SCAN+rVV10": 0.71, "HSE06-D3(BJ)": 0.58, "rev-vdW-DF2": 0.71, "RPBE": 0.94, "ωB97M-V": 0.65}, "agreement": "The slab's 4 methods with dispersion agree on the sign, and span 0.13 eV, or 18% of r²SCAN+rVV10's value. RPBE, without dispersion, has the same sign as r²SCAN+rVV10."}, {"quantity": "reaction energy before anything leaves", "definition": "The energy of the path's end less that of the reactants apart.", "eV": {"r²SCAN+rVV10": 0.86, "HSE06-D3(BJ)": 0.94, "rev-vdW-DF2": 1.0, "RPBE": 2.01, "ωB97M-V": 0.84}, "agreement": "The slab's 4 methods with dispersion agree on the sign, and span 0.16 eV, or 19% of r²SCAN+rVV10's value. RPBE, without dispersion, has the same sign as r²SCAN+rVV10."}, {"quantity": "desorption energy of what leaves", "definition": "The energy of the products apart less that of the path's end. It includes the surface's relaxation afterwards, and no barrier to it was searched for.", "eV": {"r²SCAN+rVV10": -0.15, "HSE06-D3(BJ)": -0.36, "rev-vdW-DF2": -0.29, "RPBE": -1.07, "ωB97M-V": -0.19}, "agreement": "The slab's 4 methods with dispersion agree on the sign, and span 0.21 eV, or 140% of r²SCAN+rVV10's value. RPBE, without dispersion, has the same sign as r²SCAN+rVV10."}, {"quantity": "reaction energy once the surface has settled", "definition": "The same equation's energy, with the surface after in the lowest form that a separate search found for the ligand on that atom. It was relaxed by DFT, at a cutoff of 570 eV throughout, and no path to it was calculated. This record's doubts don't cover that form. It counts from the lower form of the starting surface, and not from the path's own. Any moves count from a rebuilt surface, 0.21 eV below the prepared one in r²SCAN+rVV10, in which the Al atom has 4 F and 2 O as neighbours. An O and an F have also traded sites about 5 Å from that atom, which gives 0.05 eV of that gain.", "eV": {"r²SCAN+rVV10": 0.49, "rev-vdW-DF2": 0.43, "RPBE": 0.56, "HSE06-D3(BJ)": 0.4, "ωB97M-V": 0.42}, "agreement": "The slab's 4 methods with dispersion agree on the sign, and span 0.09 eV, or 18% of r²SCAN+rVV10's value. RPBE, without dispersion, has the same sign as r²SCAN+rVV10."}], "rate_constants": {"about": "log₁₀ of rates in s⁻¹ over one saddle at one site, by harmonic transition-state theory. Each takes its method's energies, and r²SCAN+rVV10's quantum vibrations of the atoms that the zero-point terms cover, with those under 50 cm⁻¹ raised to that. The spread is that of the methods with dispersion. It isn't the whole error, since tunnelling, other paths, anharmonic motion and the other atoms' entropy are left out. None is given where a barrier is too low for the theory, or from a molecule that the method binds by under 3kT. They haven't been checked against measurements, and aren't rates of growth or etching.", "tables": [{"of": "From the adsorbed complex over the saddle. The molecule can desorb instead, so this doesn't rank gases by how readily they react.", "rates": [{"celsius": 150, "log10_per_second": {"r²SCAN+rVV10": -5.5, "HSE06-D3(BJ)": -5.5, "rev-vdW-DF2": -5.0, "RPBE": null, "ωB97M-V": -6.0}, "spread_in_decades": 1.0}, {"celsius": 250, "log10_per_second": {"r²SCAN+rVV10": -2.2, "HSE06-D3(BJ)": -2.2, "rev-vdW-DF2": -1.8, "RPBE": null, "ωB97M-V": -2.6}, "spread_in_decades": 0.8}, {"celsius": 350, "log10_per_second": {"r²SCAN+rVV10": 0.1, "HSE06-D3(BJ)": 0.1, "rev-vdW-DF2": 0.5, "RPBE": null, "ωB97M-V": -0.2}, "spread_in_decades": 0.7}]}]}, "states": {"about": "All of these are r²SCAN+rVV10's, unless a key names another method. An atom's number is its place in the cell, and a bonded neighbour is any atom within about 1.3 times the sum of the covalent radii, which at a saddle can be a mere contact. Energies count from the surface before the step, with any arriving gas far away. An imaginary wavenumber is from DFT's curvature along a direction that the optimiser's model gave, so its size is a lower limit. Stiff vibrations are the harmonic ones above 1300 cm⁻¹, of the atoms around the reacting bonds alone. A slab's gap and edges are those of the whole thin slab at its k-points, surface states and underside included, so they aren't the material's own. Where a molecule has no bound empty level, its LUMO is a state of its box. The dipole is the whole cell's, and is positive where its positive end is on top. A bond is called parted once it's over a fifth longer than at first, so its atoms can still be bonded neighbours.", "in_order": [{"state": "the surface before the step", "is": "a minimum", "bonded_neighbours_Å": {"Al1": "F51 1.69, F59 1.93, F38 1.98, F57 2.08, O92 1.82, O83 1.91", "F56": "Al30 1.64"}, "bader_charges_e": {"Al1": 2.63, "F56": -0.87}, "gap_eV": {"r²SCAN+rVV10": 4.65, "HSE06-D3(BJ)": 5.74}, "band_edges_from_the_vacuum_eV": {"r²SCAN+rVV10": {"highest_filled": -7.95, "lowest_empty": -3.31}, "HSE06-D3(BJ)": {"highest_filled": -8.81, "lowest_empty": -3.07}}, "dipole_e_Å": -0.02}, {"state": "the arriving gas", "is": "a molecule of BC₃H₉", "lengths_Å": {"B109–C114": 1.57}, "stiff_vibrations_per_cm": [1315, 1450, 1465, 3000, 3055, 3098], "bonded_neighbours_Å": {"B109": "C118 1.57, C110 1.57, C114 1.57", "C114": "H117 1.09, H115 1.09, H116 1.10, B109 1.57"}, "bader_charges_e": {"B109": 2.08, "C114": -0.67}, "homo_lumo_gap_eV": {"r²SCAN+rVV10": 6.66, "HSE06-D3(BJ)": 7.56}}, {"state": "the adsorbed complex", "is": "a minimum off the path, the lowest that was found with the gas whole, which may lie at another site", "energy_eV": -0.5, "lengths_Å": {"B109–C114": 1.57, "C110–Al29": 2.66, "H111–Al29": 2.29}, "stiff_vibrations_per_cm": [1323, 1445, 1469, 3005, 3068, 3103], "bonded_neighbours_Å": {"Al29": "O73 1.71, O78 1.81, O86 1.88, O91 1.88", "B109": "C118 1.57, C114 1.57, C110 1.60", "C110": "H113 1.09, H111 1.10, H112 1.10, B109 1.60", "H111": "C110 1.10", "C114": "H117 1.09, H115 1.09, H116 1.10, B109 1.57"}, "bader_charges_e": {"Al29": 2.58, "B109": 2.08, "C110": -0.65, "H111": -0.06, "C114": -0.66, "sum over the atoms from the gas": 0.02}, "gap_eV": {"r²SCAN+rVV10": 4.68, "HSE06-D3(BJ)": 5.66}, "dipole_e_Å": 0.24}, {"state": "the path's start", "is": "a minimum", "energy_eV": -0.36, "lengths_Å": {"C114–Al1": 4.12, "B109–F56": 2.67, "B109–C114": 1.57}}, {"state": "the saddle", "is": "a saddle", "energy_eV": 0.99, "lengths_Å": {"C114–Al1": 2.06, "B109–F56": 1.6, "B109–C114": 2.01}, "angles_deg": {"B109–C114–Al1": 134, "C114–B109–F56": 99}, "imaginary_wavenumber_per_cm": 234, "stiff_vibrations_per_cm": [1369, 1458, 3038, 3211, 3255], "bonded_neighbours_Å": {"Al1": "O83 1.87, O92 1.88, F38 1.91, F51 2.02, F59 2.18, C114 2.06", "F56": "B109 1.60, Al30 1.77", "B109": "C110 1.56, C118 1.57, C114 2.01, F56 1.60", "C114": "H115 1.08, H116 1.08, H117 1.09, B109 2.01, Al1 2.06"}, "bader_charges_e": {"Al1": 2.57, "F56": -0.88, "B109": 2.04, "C114": -0.69}, "gap_eV": {"r²SCAN+rVV10": 4.67, "HSE06-D3(BJ)": 5.56}, "dipole_e_Å": 0.53, "other_bonds_since_the_reactants": "Al30–F51 formed, and Al1–F57 parted"}, {"state": "the path's end", "is": "a minimum", "energy_eV": 0.86, "lengths_Å": {"C114–Al1": 1.99, "B109–F56": 1.44, "B109–C114": 3.12}, "stiff_vibrations_per_cm": [1347, 1419, 1440, 2960, 3057, 3103], "bonded_neighbours_Å": {"Al1": "O92 1.90, O83 1.90, F38 1.93, F51 2.03, F59 2.16, C114 1.99", "F56": "B109 1.44, Al30 1.86", "B109": "F56 1.44, C110 1.54, C118 1.54", "C114": "H115 1.09, H116 1.09, H117 1.10, Al1 1.99"}, "bader_charges_e": {"Al1": 2.56, "F56": -0.88, "B109": 2.17, "C114": -0.58}, "gap_eV": {"r²SCAN+rVV10": 4.46, "HSE06-D3(BJ)": 5.37}, "dipole_e_Å": 0.92, "other_bonds_since_the_reactants": "Al30–F51 formed, and Al1–F51 and Al1–F57 parted"}, {"state": "the surface after the step", "is": "a minimum", "lengths_Å": {"C114–Al1": 1.93}, "stiff_vibrations_per_cm": [1437, 1467, 3036, 3124, 3150], "bonded_neighbours_Å": {"Al1": "O92 1.81, O83 1.91, F59 1.85, F57 2.07, C114 1.93", "C114": "H117 1.09, H115 1.09, H116 1.09, Al1 1.93"}, "bader_charges_e": {"Al1": 2.53, "C114": -0.75}, "gap_eV": {"r²SCAN+rVV10": 4.74, "HSE06-D3(BJ)": 5.83}, "band_edges_from_the_vacuum_eV": {"r²SCAN+rVV10": {"highest_filled": -7.94, "lowest_empty": -3.2}, "HSE06-D3(BJ)": {"highest_filled": -8.8, "lowest_empty": -2.96}}, "dipole_e_Å": 0.01, "other_bonds_since_the_reactants": "Al30–F51 formed, and Al1–F38 and Al1–F51 parted"}, {"state": "the leaving gas", "is": "a molecule of BC₂H₆F", "lengths_Å": {"B109–F56": 1.34}, "stiff_vibrations_per_cm": [1310], "bonded_neighbours_Å": {"F56": "B109 1.34", "B109": "F56 1.34, C110 1.56, C118 1.56"}, "bader_charges_e": {"F56": -0.85, "B109": 2.21}, "homo_lumo_gap_eV": {"r²SCAN+rVV10": 6.97, "HSE06-D3(BJ)": 7.8}}]}, "structures": {"about": "Positions in Å of the reacting groups and the atoms that hold them, with the vacuum along +z. The minima and saddles are r²SCAN+rVV10's. The slab is periodic in its plane, so two bonded atoms may be printed a cell apart.", "the path's start": "Al1 8.34 4.42 13.28; Al30 7.50 0.56 14.24; F38 10.29 4.72 13.23; F51 8.61 2.92 14.02; F56 7.68 1.16 15.77; F57 8.66 5.92 14.68; F59 6.55 4.73 13.94; O83 7.49 3.70 11.73; O92 8.26 5.95 12.30; B109 6.36 2.78 17.43; C110 6.59 1.76 18.59; H111 6.11 0.79 18.45; H112 7.64 1.60 18.82; H113 6.15 2.19 19.50; C114 7.34 3.99 17.26; H115 7.85 4.29 18.17; H116 8.13 3.64 16.58; H117 6.90 4.87 16.78; C118 5.08 2.70 16.52; H119 5.28 3.07 15.50; H120 4.62 1.71 16.46; H121 4.33 3.38 16.94", "the saddle": "Al1 8.37 4.24 13.27; Al30 7.66 0.72 14.01; F38 10.26 4.51 13.16; F51 8.58 2.23 13.45; F56 7.78 1.30 15.69; F57 9.29 6.61 14.79; F59 6.36 4.76 13.91; O83 7.46 3.70 11.72; O92 8.27 5.91 12.43; B109 7.57 2.63 16.55; C110 8.52 2.53 17.79; H111 8.14 1.78 18.49; H112 9.54 2.25 17.53; H113 8.56 3.47 18.33; C114 8.42 3.95 15.31; H115 8.28 4.84 15.91; H116 9.35 3.43 15.45; H117 7.50 3.40 15.12; C118 6.01 2.85 16.68; H119 5.47 2.82 15.73; H120 5.58 2.09 17.34; H121 5.81 3.82 17.14", "the path's end": "Al1 8.35 4.26 13.33; Al30 7.65 0.70 13.99; F38 10.26 4.47 13.12; F51 8.53 2.26 13.66; F56 7.76 1.15 15.79; F57 9.65 6.81 14.57; F59 6.30 4.67 13.87; O83 7.49 3.69 11.74; O92 8.27 5.92 12.43; B109 7.07 1.98 16.74; C110 7.85 2.18 18.05; H111 7.58 1.36 18.73; H112 8.93 2.14 17.92; H113 7.58 3.11 18.55; C114 8.46 4.38 15.31; H115 8.20 5.34 15.77; H116 9.44 4.10 15.70; H117 7.72 3.67 15.71; C118 5.61 2.29 16.35; H119 5.50 2.62 15.31; H120 5.02 1.37 16.45; H121 5.16 3.04 17.00"}, "notes_on_the_results": {"doubts": ["What leaves is still bonded at the path's end (Al30–F56), yet its leaving costs little or nothing. The surface's rearrangement afterwards probably hides that cost, so the desorption energy and the largest rise may be far too low."]}, "run_times": ["search for a molecule's low forms with the learned potential OrbMol-v2, 2 runs (10 to 13 atoms): 18 to 21 s each on 8 vCPUs (AMD EPYC).", "search for the step's paths with the learned potential PET-MAD and D3(BJ) (121 atoms): 4,579 s on 16 vCPUs (AMD EPYC).", "r²SCAN+rVV10 relaxation, with the learned potential PET-MAD choosing the steps, 17 runs (108 to 121 atoms): 56 to 298 s each on 16 vCPUs (AMD EPYC, AMD EPYC 9755, Intel Xeon, Intel Xeon 6975P-C).", "r²SCAN+rVV10 single point, with a search for lower electronic states, 20 runs (108 to 121 atoms): 50 to 314 s each on 16 vCPUs (AMD EPYC, AMD EPYC 9755, Intel Xeon).", "r²SCAN+rVV10 relaxation of a molecule in the DFT code, with the learned potential PET-MAD choosing the steps, 3 runs (10 to 13 atoms): 26 to 85 s each on 8 vCPUs (AMD EPYC, Intel Xeon).", "r²SCAN+rVV10 single point of a molecule in the DFT code, with a search for lower electronic states, 5 runs (10 to 13 atoms): 42 to 61 s each on 8 vCPUs (AMD EPYC, AMD EPYC 9755, Intel Xeon).", "r²SCAN+rVV10 search for saddles and their ends in the DFT code, with the learned potential PET-MAD choosing the steps (121 atoms): 1,036 s on 16 vCPUs (Intel Xeon).", "rev-vdW-DF2 single point of a molecule in the DFT code, with a search for lower electronic states, 4 runs (10 to 13 atoms): 19 to 98 s each on 8 vCPUs (AMD EPYC, Intel Xeon).", "RPBE single point of a molecule in the DFT code, with a search for lower electronic states, 4 runs (10 to 13 atoms): 9 to 26 s each on 8 vCPUs (AMD EPYC, AMD EPYC 9755).", "HSE06-D3(BJ) single point of a molecule in the DFT code, with a search for lower electronic states, 4 runs (10 to 13 atoms): 22 to 54 s each on 8 vCPUs (AMD EPYC, Intel Xeon).", "ωB97M-V single point of a molecule in the DFT code, with a search for lower electronic states, 2 runs (10 to 13 atoms): 58 to 300 s each on 8 vCPUs (AMD EPYC, Intel Xeon).", "rev-vdW-DF2 single point, with a search for lower electronic states, 3 runs (108 to 111 atoms): 59 to 76 s each on 16 vCPUs (AMD EPYC 9755, Intel Xeon).", "RPBE single point, with a search for lower electronic states, 3 runs (108 to 111 atoms): 20 to 54 s each on 16 vCPUs (AMD EPYC, AMD EPYC 9755).", "HSE06-D3(BJ) single point, with a search for lower electronic states (108 atoms): 215 s on 16 vCPUs (Intel Xeon).", "ωB97M-V single point, with a search for lower electronic states (108 atoms): 894 s on 16 vCPUs (Intel Xeon).", "rev-vdW-DF2 single points on 4 structures in the DFT code, with a search for lower electronic states (121 atoms): 298 s on 16 vCPUs (Intel Xeon 6975P-C).", "RPBE single points on 4 structures in the DFT code, with a search for lower electronic states (121 atoms): 174 s on 16 vCPUs (AMD EPYC 9755).", "HSE06-D3(BJ) single points on 4 structures in the DFT code, with a search for lower electronic states (121 atoms): 54 s on one H100.", "ωB97M-V single points on 4 structures in the DFT code, with a search for lower electronic states (121 atoms): 109 s on one H100.", "r²SCAN+rVV10 force constants by finite differences in the DFT code, 5 runs (108 to 121 atoms): 609 to 1,360 s each on 16 vCPUs (Intel Xeon).", "r²SCAN+rVV10 force constants by finite differences in the DFT code, 2 runs (10 to 13 atoms): 157 to 253 s each on 8 vCPUs (AMD EPYC, AMD EPYC 9755).", "search for bound states with the learned potential PET-MAD and D3(BJ) (121 atoms): 547 s on 16 vCPUs (AMD EPYC).", "search for low forms with the learned potential PET-MAD and D3(BJ), 5 runs (104 to 111 atoms): 877 to 4,035 s each on 16 vCPUs (AMD EPYC, Intel Xeon).", "search for low forms with the learned potential PET-MAD and D3(BJ) (108 atoms): 3,454 s on 32 vCPUs (AMD EPYC).", "HSE06-D3(BJ) single point, with a search for lower electronic states, 2 runs (108 to 111 atoms): 13 to 14 s each on one H100.", "ωB97M-V single point, with a search for lower electronic states, 2 runs (108 to 111 atoms): 31 to 32 s each on one H100.", "r²SCAN+rVV10 relaxation of a molecule in the DFT code, with the learned potential OrbMol-v2 choosing the steps, 2 runs (10 to 13 atoms): 19 to 30 s each on 16 vCPUs (AMD EPYC).", "a run of the DFT code that needed more memory, 2 runs (10 to 13 atoms): 47 to 98 s each on 8 vCPUs (AMD EPYC).", "ωB97M-V single point of a molecule in the DFT code, with a search for lower electronic states, 2 runs (10 to 13 atoms): 16 to 26 s each on one H200."]}